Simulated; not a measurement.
{"formula": "CaAu4Ga4", "space_group": "P4_2/nmc", "property": "orbital make-up of the electronic states", "method": {"name": "r²SCAN, with Löwdin's projections of the states", "program": "our DFT code", "known_error": "In our tests on 61 crystals, our DFT code and VASP agreed within 0.05 eV on a centre and 1 point on a share nine times in ten, but another choice of orbitals often changes a share by 10 to 60% of itself, and typically moves a centre by 0.1 eV, or by 0.3 for an early metal's d and 0.7 for a metal's p."}, "notes": ["Our DFT code projects the states on free atoms' orbitals, made orthogonal by Löwdin's method, and our own script averages over energy, so counts and shares are approximate.", "A shell's centre is the mean energy of the middle 80% of its filled states, over all its element's atoms, and its marks are the means around their 10% and 90% points. Its count includes its share of the bonds, so a formally empty shell has one too.", "Energies are from the Fermi level, and states are counted down to −12 eV, or −17 for Ga 4s and Ga 4p. A shell may have gaps between its marks, so its centre is a mean and needn't be a level. Weight in a distant band can pull a mark far out, and the centre too.", "Densities of states are of both spins, and are converged to about 5%, except beside narrow peaks and in dips. Those at the Fermi level are averaged over about 0.1 eV, so beside a steep edge they take in its tail.", "The rest of the states lies in shells that aren't named, such as most elements' outer s, or in no orbital, as between the atoms. Most metals' empty p shells aren't projected on, so their neighbours' counts and shares take in part of that weight.", "The empty d shell of Ca is projected on for the shares, and not for the counts.", "The d shell of Ca is wide enough to take in part of the neighbours' states, so its weight at the Fermi level can be too high.", "These states are calculated without spin–orbit coupling, which would split Au 5d."], "structure": {"origin_choice": 2, "cell": {"a": 6.377, "c": 8.689}, "sites": [["Ca", "2a", 0.75, 0.25, 0.75], ["Au", "8g", 0.25, 0.0288, 0.5577], ["Ga", "8g", 0.25, 0.0222, 0.8559]], "relaxed_in": "r²SCAN", "starting_structure": "a calculated one from the Alexandria database"}, "values": {"filled_shells": {"Au 5d": {"electrons_per_atom": 9.6, "centre_eV": -5.25, "lower_mark_eV": -6.6, "upper_mark_eV": -3.8}, "Ga 4s": {"electrons_per_atom": 1.3, "centre_eV": -6.64, "lower_mark_eV": -9.9, "upper_mark_eV": -1.4}, "Ga 4p": {"electrons_per_atom": 2.4, "centre_eV": -3.83, "lower_mark_eV": -8.0, "upper_mark_eV": -0.6}}, "states_at_the_fermi_level_per_eV_per_atom": 0.35, "mean_states_per_eV_per_atom_in_ranges_from_the_fermi_level": {"−1.5 to 0 eV": 0.32, "−0.3 to 0 eV": 0.37, "0 to 0.3 eV": 0.35, "0 to 1.5 eV": 0.3}, "shares_at_the_fermi_level_percent": {"Ga 4p": 51, "Ca 3d": 12, "Ga 4s": 11, "Au 5d": 11, "the rest": 15}, "states_at_the_fermi_level_per_eV_per_atom_of_its_element": {"Ca 3d": 0.37, "Au 5d": 0.086, "Ga 4s": 0.089, "Ga 4p": 0.41}}, "ground_state": {"method": "r²SCAN", "program": "our DFT code", "energy_above_hull_meV_per_atom": 61, "magnetic_order": "none"}, "notes_on_the_results": {"notes": ["Within 1.5 eV of the Fermi level the density of states, per eV and atom and averaged over about 0.1 eV, is highest (0.42) at −0.90 eV. Within 1.5 eV of the Fermi level it is lowest (0.22) at −1.20 eV."]}, "run_times": {"this_property": ["Our DFT code, r²SCAN single point with density of states, 2 runs (18 atoms, 144 k-points, 968-point k-mesh for the density of states): 76 to 77 s each on 16 vCPUs (Intel Xeon).", "Of these, the runs added for the analysis of the shells (methods run: r²SCAN) used 20 vCPU-minutes.", "Of these, the runs added for the analysis of the Fermi level (methods run: r²SCAN) used 21 vCPU-minutes.", "A calculation may also rest on runs that weren't added for it."]}}